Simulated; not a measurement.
{"formula": "KNpF5", "space_group": "C2/c", "property": "altermagnetism and spin splitting", "method": {"name": "r²SCAN+U (U = 1 eV on Np)", "program": "dft", "known_error": "Its classing of a given order agreed with a second analysis for all 137 antiferromagnets in our tests, and r²SCAN overstated the largest splitting by 40% in the one metal that we set against photoemission (Yang et al., arXiv:2405.12575)."}, "notes": ["These values belong to the calculated collinear order, which may well not be the real one, and another order would have others.", "The splittings leave out spin–orbit coupling, and are between each band and the same band of the other spin at its k-point. A mean splitting is over a mesh of 251 k-points that is skewed to keep off the planes where symmetry allows no splitting. Bands are paired in order of energy, which understates a splitting where they cross.", "The remaining notes are on the crystal's structure and ground state.", "The moments on neptunium are the spins alone, without the orbital moment, which opposes the spin and is usually as large or larger. The real moments on neptunium, and their order, may be quite different, or they may vanish.", "With spin–orbit coupling a gap in r²SCAN+U is usually too narrow, so it needn't be nearer the real one than the gap without.", "r²SCAN+U can choose the wrong magnetic order, or give one to a crystal that really has none."], "caution": "Some of these results are doubtful; see the notes after them.", "structure": {"cell": {"a": 10.405, "b": 7.459, "c": 8.947, "beta": 115.52}, "sites": [["K", "4e", 0, 0.4723, 0.25], ["Np", "4a", 0, 0, 0], ["F", "4e", 0, 0.058, 0.25], ["F", "8f", 0.0091, 0.2847, 0.9756], ["F", "8f", 0.2249, 0.0146, 0.6144]], "relaxed_in": "r²SCAN+U (U = 1 eV on Np)", "starting_structure": "a calculated one from the Alexandria database"}, "values": {"is_altermagnet": true, "largest_spin_moment_within_a_sphere_μB": 2.53, "wave_type": "d", "mean_splitting_in_the_top_1_eV_of_filled_states_eV": 0.001, "mean_splitting_in_the_bottom_1_eV_of_empty_states_eV": 0.001, "largest_splitting_in_those_filled_states_eV": 0.004, "is_clearly_below_other_sorts_of_order": false, "best_other_order_less_best_altermagnet_meV_per_magnetic_atom": 0.0}, "ground_state": {"method": "r²SCAN+U", "program": "dft", "energy_above_hull_meV_per_atom": 115, "magnetic_order": "antiferromagnetic"}, "notes_on_the_results": {"notes": ["In the calculated order, spins are opposed in all of the Np–Np pairs at 4.47 Å and in half at 6.40 Å. The real crystal's pattern can be another.", "It is an altermagnet, of d-wave type. No translation or inversion takes one spin's atoms to the other's, but a twofold rotation does. So the two spins' bands are split, with a sign that changes across two surfaces through Γ. Of the orders that were searched, the best that isn't an altermagnet lies within 0.5 meV per Np of it, which is too close to rank. That compares the best order of each sort on the structure and k-points of the search's rougher runs, and so leaves out what each gains by relaxing. The two oppose about the same shares of the near pairs of spins, so a list of orders by those shares may show them as one. An order that alternates from cell to cell is no altermagnet. For each of the 5 distinct ways to double the cell, the one that is most like this order was also run, with no atom moved from this order's own relaxed structure. The lowest of those, which alternates across the (110) planes, lies within 0.5 meV per Np of it, which is too close to rank. The energy that is given for the best other order counts the lowest of the doubled cells too."]}, "run_times": {"this_property": ["r²SCAN+U single point with band energies (14 atoms, 144 k-points, bands at 125 k-points, spin-polarised): 85 s on 16 vCPUs (Intel Xeon).", "r²SCAN+U single point, 6 runs (spin-polarised): from 25 s (14 atoms, 96 k-points) to 2.9 min (28 atoms, 48 k-points) on 16 vCPUs, summing to 7.7 min.", "Together these used 2.4 vCPU-hours."]}}